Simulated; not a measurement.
{"formula": "NpMoC2", "space_group": "Pnma", "property": "electric field gradients and quadrupole couplings", "method": {"name": "r²SCAN", "program": "dft", "known_error": "In our tests on 74 crystals, none a known magnet or with a U, 83 quadrupole couplings lay typically 10% from the measured ones, but small ones can be far off, and in four salts with nearly degenerate d orbitals Fe's Mössbauer splittings were mostly 1.6 to 3 times too large."}, "notes": ["The gradients are for atoms at rest. Vzz is the tensor's principal value of largest size. A coupling is the size of eQVzz/h, for the isotope's tabulated quadrupole moment Q (Stone, IAEA, INDC(NDS)-0833, 2021). A site's number counts its element's sites in the structure's order.", "Spin–orbit coupling is left out, which can move the gradients at and beside Np. In our tests it moved some heavy elements' by next to nothing, and Bi's in Bi₂Se₃ by over half.", "The gradients are those of the magnetic state, whose order, uneven filling of the orbitals or slight distortion can give a site a gradient or an asymmetry that the structure's symmetry forbids. Where it makes a site's atoms differ, the largest is given. An NQR line leaves out the hyperfine field of that order, which would split it.", "The remaining notes are on the crystal's structure and ground state.", "A partly filled 5f shell has several states in r²SCAN, and a calculation can end in one that is up to 0.1 eV per atom above the lowest, with another gap and another ranking of the magnetic orders. In our tests, r²SCAN's volumes for metals with moments on uranium, plutonium or americium ran from 6% too small to 15% too large.", "The ground state's moments on neptunium are the spins alone, without the orbital moments that spin–orbit coupling brings. The real moments on neptunium, and their order, may be quite different, and in many such metals they vanish.", "DFT can miss strong correlation in the 5f bands of neptunium, so the real states at the Fermi level may be quite different.", "r²SCAN can give a metal moments that are too large, or that the real one lacks, and can choose the wrong order."], "caution": "Some of these results are doubtful; see the notes after them.", "values": {"sites": {"Np": {"Vzz_1e21_V_per_m2": null}, "Mo": {"Vzz_1e21_V_per_m2": 7.05, "asymmetry": 0.62, "Vzz_axis": "along b", "isotope": "95Mo", "quadrupole_coupling_size_MHz": 3.75, "highest_NQR_line_MHz": 1.06}, "C1": {"Vzz_1e21_V_per_m2": -0.67, "asymmetry": 0.2}, "C2": {"Vzz_1e21_V_per_m2": 0.54, "asymmetry": 0.19}}}, "structure": {"cell": {"a": 5.75, "b": 3.288, "c": 10.87}, "sites": [["Np", "4c", 0.0768, 0.25, 0.1404], ["Mo", "4c", 0.4194, 0.25, 0.8949], ["C", "4c", 0.1682, 0.25, 0.7529], ["C", "4c", 0.2344, 0.25, 0.4875]], "relaxed_in": "r²SCAN", "starting_structure": "a guess, made by putting other elements into another crystal's structure, and relaxing or resizing it with learned potentials"}, "ground_state": {"method": "r²SCAN", "program": "dft", "energy_above_hull_meV_per_atom": 0, "magnetic_order": "antiferromagnetic"}, "notes_on_the_results": {"notes": ["In 10²¹ V/m², Vzz comes out as −10.3 (asymmetry 0.86) at Np. That isn't given as a value, since the f shell may be partly filled, and this calculation can't be relied on for which of its orbitals are filled.", "By Löwdin's projections, Mo's d orbitals hold 4.87 electrons, and dxy + dx²−y² − (dxz + dyz)/2 − dz² is −0.08, with z along the axis of Vzz. These counts move charge from anions to cations, so they compare only between sites with like neighbours, and to about 0.03 electron. A positive imbalance makes Vzz more positive, but uneven p orbitals, which aren't counted, often outweigh it.", "At C1 and C2, a coarser mesh of k-points may change the gradient by up to a quarter, or by 0.04 × 10²¹ V/m² where it is small.", "Where the asymmetry is near 1, Vzz's sign and axis say little."]}, "run_times": {"this_property": ["r²SCAN single point with electric field gradients, 2 runs (16 atoms, spin-polarised): 2.6 min (448 k-points) and 5.3 min (896 k-points) on 16 vCPUs (Intel Xeon).", "r²SCAN single point (16 atoms, 480 k-points, spin-polarised): 2.9 min on 16 vCPUs (Intel Xeon).", "Together these used 2.9 vCPU-hours."]}}